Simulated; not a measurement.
{"formula": "SrGaSn", "space_group": "P6_3/mmc", "property": "phonon-limited electrical resistivity", "method": {"name": "Harmonic phonons and their coupling to the electrons by linear response in r²SCAN, without spin–orbit coupling, and then the Boltzmann equation, whose result our own script scales to the converged plasma energy", "program": "dft", "known_error": "In our tests it gave 0.35 to 1.6 times the measured resistivities of 37 compounds, and typically 0.85 times."}, "notes": ["The mesh of phonons stands for a supercell 14 Å wide. The electrons' smearing of 0.4 eV, with which the phonons were calculated, can hide a weak charge-density wave. For the sums over the Fermi surface, the phonons and their coupling were interpolated onto a much denser mesh.", "The resistivity that is given without an axis is the inverse of the conductivity's mean over directions, the mean free path is a mean too, and the plasma energy a root mean square.", "In our tests on 20 superconductors, λ in r²SCAN was typically 1.5 times the value inferred from experiment."], "caution": "Some of these results are doubtful; see the notes after them.", "values": {"resistivity_300K_microohm_cm": 71, "resistivity_by_axis_300K_microohm_cm": {"a": 96, "c": 47}, "resistivity_rise_300K_percent_per_K": 0.34, "resistivity_77K_microohm_cm": 15, "resistivity_of_8nm_wire_along_best_of_three_axes_300K_microohm_cm": 86, "current_weighted_mean_free_path_300K_nm": 12, "drude_lifetime_300K_fs": 19, "electronic_thermal_conductivity_by_wiedemann_franz_300K_W_per_m_K": 10, "plasma_energy_eV": 1.9, "plasma_energy_by_axis_eV": {"a": 1.6, "c": 2.4}, "root_mean_square_fermi_speed_1e6_m_per_s": 0.5, "states_of_both_spins_at_fermi_level_per_eV_per_atom": 0.16, "electron_phonon_coupling_lambda": 0.25, "transport_electron_phonon_coupling": 0.23, "phonon_energy_below_which_half_of_the_transport_coupling_lies_meV": 9.1, "phonon_energy_below_which_half_of_the_resistivity_at_77K_lies_meV": 6.3}, "structure": {"cell": {"a": 4.56, "c": 18.935}, "sites": [["Sr", "2a", 0, 0, 0], ["Sr", "2b", 0, 0, 0.25], ["Ga", "4f", "1/3", "2/3", 0.1607], ["Sn", "4f", "1/3", "2/3", 0.6164]], "relaxed_in": "r²SCAN", "starting_structure": "a measured one from the Crystallography Open Database"}, "ground_state": {"method": "r²SCAN", "program": "dft", "energy_above_hull_meV_per_atom": 0, "magnetic_order": "none"}, "notes_on_the_results": {"notes": ["The density of states is averaged over much less than 0.1 eV, and a mean over that range differs from it.", "In μΩ cm, the resistivity is 1207 times the transport coupling, λ_tr, over the square of the plasma energy in eV, times 0.98 for how fully 300 K excites the phonons, and times 0.97 for the rest: the current favours the states that scatter least, and the bands change within kT of the Fermi level. The rise with temperature and the value at 77 K are by Ziman's formula, which at 77 K lay 10 to 80% above the full Boltzmann equation in our tests.", "The wire is a square one along c, the best of three directions at right angles, whose walls scatter every electron diffusely. Wires in other directions may differ: in our two tests on cubic metals, they gave up to 7% more in NiAl, and about twice as much in ReO₃.", "The mean free path isn't scaled to the converged plasma energy, and its convergence with the mesh for the Fermi surface wasn't checked. With an eighth of the points on the mesh for the Fermi surface, the resistivity comes out 5% higher, and changes by up to 7% along single directions, and the wire's differs by 8%. That is usually mostly the coarser mesh's own error, and no error bar. The full mesh's density of states is within 3% of the converged one. The phonons' own mesh wasn't refined. The phonons were calculated directly at none of the wavevectors that would double the primitive cell, so an instability there could be missed."]}, "run_times": {"this_property": ["r²SCAN single point, 2 runs (12 atoms): 7 s (50 k-points) and 15 s (363 k-points) on 4 vCPUs (AMD EPYC).", "r²SCAN relaxation (12 atoms, 128 k-points, 2 steps): 7 s on 16 vCPUs (AMD EPYC).", "r²SCAN DFPT electron–phonon coupling with its ground state, Boltzmann resistivity and Eliashberg equations (12 atoms, 72 k-points, 9-point q-mesh, 1,944-point fine k- and q-mesh): 28 min on 60 vCPUs (AMD EPYC).", "Together these used 28 vCPU-hours."]}}